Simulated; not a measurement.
{"material": "amorphous SiO₂/largely crystalline HfO₂ with an oxide layer of 75% B and 25% P", "family": "dipole layers between amorphous silica and largely crystalline hafnia", "design": {"dopant": "P", "codopant": "B", "share": 75}, "added_cations_1e14_per_cm2": {"B": 5.44, "P": 1.81}, "method": "Learned potentials made this structure. NEP89 quenched the two films, and PET-MAD relaxed them, and then, with every mass set to 25 u, melted the middle of the stack at 5000 K, held it at 3200 K for 4.5 ps, cooled it to 1400 K in 9 ps and then to 100 K, and relaxed it. r²SCAN at 500 eV (PAW, Γ point, dipole correction) then relaxed it for up to 12 steps, towards 0.12 eV/Å. Atoms tagged 0 stayed where the potentials put them, and those tagged 2 moved as one body. The undoped stacks' and crystalline oxides' values were calculated beforehand in the DFT code, with the same PAW files. A threshold shift is the vacuum step of a blank, which is the same stack with a layer of HfO₂, less this stack's. In trials with P alone, no chain of bonds joined the silica to the hafnia in 3 of 16 cells. The shift of such a cell is that of two separate faces with the oxide between them, and not of a bonded gate stack.", "check_against_measurements": "This method missed its check: for six elements, differences between mean shifts were 0.32 V off, where 0.25 was allowed and predicting no change gives 0.44. That supports a large change's direction, and not its size. The other quantities are unchecked. No measured shift was compared for B. No measured shift was compared for P.", "limits": "There is no silicon channel, gate metal or fixed charge, and the layer was put at the interface by hand. The potentials have no explicit long-range electrostatics. PET-MAD's energies favour large dipoles more than r²SCAN's do, so it probably exaggerates differences between layers. The slab's free faces can set its gap. The melt's height is fixed by an assumed volume for each oxide, which the added thickness mostly repeats.", "note": "This is one small glass. Its step scatters from glass to glass by 0.6 to 1.2 V, depending on the layer, so only the mean of many is a prediction. A state's shares are as the DFT code divides it among the atoms, and another division would give other shares.", "zero_of_the_shifts": "The blank only adds HfO₂ to HfO₂, which should shift nothing, yet its vacuum step lies 0.26 ± 0.05 V from that of the stack with no layer, for an unknown cause. So the zero of these shifts is unsure by about that much, and those from the blank were mostly more negative than the measured ones.", "threshold_shift_of_all_cells_V": {"mean": -0.31, "standard_error": 0.099, "cells": 124, "mean_from_the_stack_with_no_layer": -0.061}, "r2SCAN": {"vacuum_step_hafnia_less_silica_eV": -1.672, "slab_gap_eV": 3.667, "highest_filled_state_shares": {"O": 0.95, "Si": 0.02, "Hf": 0.01, "B": 0.01, "P": 0.0}, "lowest_empty_state_shares": {"O": 0.51, "Si": 0.0, "Hf": 0.49, "B": 0.0, "P": 0.0}, "threshold_shift_V": -0.003, "largest_force_left_eV_per_angstrom": 0.093, "dopants": {"B": {"effective_coordination_number": 2.78, "oxygen_bond_angstrom": 1.346, "share_of_its_oxygens_on_Si": 0.12, "share_of_its_oxygens_on_Hf": 0.75}, "P": {"effective_coordination_number": 3.92, "oxygen_bond_angstrom": 1.532, "share_of_its_oxygens_on_Si": 0.14, "share_of_its_oxygens_on_Hf": 0.57}}, "Si_O_Si_bridges": 45, "oxygens_on_one_Si": 6, "O_O_bonds": 0}, "structure_from_the_learned_potentials": {"cell_angstrom": [10.5, 10.5, 29.0], "elements": "O O O Si O O O Si Si Si O O O O Si O O O O O O O O O O Si Si O O O Si Si O Si O O Si O O O Si Si Si O Si O O Si O O O O O O O O Si O Si O O Si Si O Si O Si Si O Si O O O Hf O O Hf O O Hf O O O Hf O O Hf Hf Hf O O Hf Hf O O O Hf Hf O O O O O O O Hf O Hf Hf Hf O O O O O O O Hf O O Hf O O Hf O Hf O O O Hf Hf O Hf O O O O O O O O Hf Hf O O O B B O B O O B B O P O P O O B O O O O O", "tags": "1001110110101101100000101001101011100010000010100111001000101100001101112212211111121222211122112122221221111212122211112211211111112121122221211111111111111111111111", "positions_angstrom": [[7.381, 10.429, 11.811], [8.244, 7.063, 5.056], [1.873, 1.411, 6.875], [3.618, 3.699, 11.871], [2.903, 4.984, 12.476], [2.345, 6.273, 10.072], [1.326, 9.439, 7.144], [7.561, 6.353, 10.825], [9.902, 2.675, 9.528], [7.905, 9.722, 8.352], [4.887, 6.654, 17.245], [9.821, 8.393, 6.334], [6.884, 7.804, 11.156], [2.801, 2.332, 12.012], [4.308, 3.884, 6.265], [1.013, 0.768, 10.913], [5.966, 3.108, 9.899], [9.495, 9.501, 8.681], [7.973, 9.884, 5.141], [5.726, 4.216, 5.541], [7.394, 2.097, 5.408], [3.8, 10.243, 7.37], [9.185, 0.955, 13.091], [7.485, 3.846, 7.458], [7.562, 6.056, 9.221], [7.238, 3.66, 5.845], [0.405, 1.994, 6.625], [0.72, 3.141, 10.377], [6.707, 5.153, 11.49], [1.698, 5.361, 7.611], [3.921, 8.907, 12.204], [2.68, 9.256, 7.992], [3.658, 4.03, 10.292], [1.377, 9.719, 10.968], [9.03, 1.56, 10.356], [7.784, 0.582, 7.471], [1.443, 4.853, 6.081], [3.001, 4.612, 5.57], [5.093, 3.419, 12.441], [8.394, 4.509, 5.066], [8.338, 4.94, 8.316], [3.43, 1.327, 7.265], [1.965, 6.646, 8.55], [0.536, 7.417, 8.607], [6.531, 9.364, 10.962], [4.382, 4.26, 7.868], [9.131, 4.083, 9.409], [0.031, 8.687, 7.737], [7.431, 8.528, 7.313], [2.215, 9.464, 9.57], [2.484, 9.584, 12.164], [3.994, 7.425, 15.219], [0.649, 3.451, 5.988], [0.347, 5.81, 5.277], [6.795, 9.799, 9.454], [4.195, 2.248, 6.177], [9.213, 5.822, 5.592], [9.158, 5.789, 7.219], [6.358, 3.586, 11.433], [9.852, 1.128, 5.744], [3.863, 7.331, 11.943], [1.264, 2.19, 11.572], [8.248, 0.815, 5.917], [3.086, 7.684, 7.932], [8.273, 8.459, 5.898], [10.147, 2.132, 8.02], [2.566, 6.362, 11.682], [4.509, 3.298, 9.163], [3.798, 1.894, 8.737], [8.29, 1.263, 11.78], [1.304, 6.923, 12.43], [4.966, 9.611, 11.223], [9.206, 1.063, 21.668], [5.282, 9.899, 22.369], [8.402, 5.232, 18.515], [4.009, 2.757, 23.566], [5.482, 6.22, 22.056], [5.587, 9.518, 20.201], [6.801, 7.416, 18.496], [3.856, 4.385, 19.463], [2.864, 7.974, 18.684], [9.527, 7.965, 21.227], [0.116, 6.186, 19.87], [2.902, 7.782, 23.313], [8.193, 9.429, 19.448], [1.114, 4.433, 21.873], [5.376, 2.686, 22.026], [7.836, 1.02, 23.204], [0.444, 6.429, 21.856], [2.11, 1.897, 16.056], [7.311, 2.751, 19.486], [6.971, 0.534, 19.532], [2.662, 4.436, 23.176], [3.463, 9.737, 23.761], [9.044, 3.871, 21.277], [7.301, 6.872, 21.035], [0.044, 2.631, 22.133], [1.385, 1.414, 18.703], [6.081, 8.168, 22.858], [6.93, 6.007, 23.554], [3.868, 4.34, 21.53], [6.396, 4.405, 21.649], [7.811, 6.918, 15.956], [8.796, 9.541, 23.166], [1.208, 8.377, 22.403], [4.772, 7.921, 19.215], [3.46, 5.2, 16.0], [9.985, 7.52, 12.756], [9.31, 3.329, 19.211], [8.057, 7.641, 22.728], [5.059, 2.662, 19.919], [9.205, 2.69, 23.686], [0.905, 6.07, 16.581], [1.531, 2.766, 23.738], [1.632, 6.191, 23.617], [1.186, 0.774, 22.198], [6.237, 8.699, 15.355], [8.59, 7.206, 19.488], [0.373, 10.254, 19.627], [4.823, 6.12, 19.975], [10.293, 9.87, 21.605], [3.936, 7.81, 21.655], [0.614, 0.399, 17.03], [1.849, 4.055, 16.709], [6.22, 0.077, 23.944], [6.821, 5.783, 17.328], [9.997, 7.991, 18.137], [5.722, 4.214, 18.349], [8.863, 1.298, 18.559], [4.097, 1.141, 17.186], [1.243, 6.921, 18.348], [4.151, 9.828, 16.089], [7.968, 4.333, 23.051], [3.016, 0.349, 18.572], [6.499, 0.958, 21.639], [5.873, 0.785, 17.95], [2.278, 5.174, 18.589], [6.73, 2.772, 23.534], [9.36, 6.066, 23.064], [3.886, 0.96, 21.69], [4.087, 6.048, 23.575], [9.52, 9.964, 17.97], [2.761, 1.156, 23.337], [3.11, 2.866, 18.133], [0.746, 4.379, 15.058], [4.529, 9.263, 13.698], [6.102, 3.23, 19.219], [0.979, 1.15, 15.903], [8.361, 8.402, 13.969], [10.278, 1.518, 13.646], [0.128, 1.03, 14.87], [10.251, 6.545, 14.514], [0.414, 5.68, 15.273], [4.071, 6.356, 16.183], [0.484, 2.508, 20.135], [4.708, 8.805, 15.136], [0.042, 8.968, 11.432], [7.83, 8.327, 15.37], [4.887, 2.498, 15.704], [6.385, 4.516, 15.671], [5.597, 3.528, 15.651], [0.294, 3.191, 17.768], [8.402, 9.38, 16.308], [7.479, 2.631, 12.06], [0.483, 2.445, 12.961], [9.0, 6.391, 11.528]]}, "structure_after_r2SCAN": {"cell_angstrom": [10.5, 10.5, 29.0], "elements": "O O O Si O O O Si Si Si O O O O Si O O O O O O O O O O Si Si O O O Si Si O Si O O Si O O O Si Si Si O Si O O Si O O O O O O O O Si O Si O O Si Si O Si O Si Si O Si O O O Hf O O Hf O O Hf O O O Hf O O Hf Hf Hf O O Hf Hf O O O Hf Hf O O O O O O O Hf O Hf Hf Hf O O O O O O O Hf O O Hf O O Hf O Hf O O O Hf Hf O Hf O O O O O O O O Hf Hf O O O B B O B O O B B O P O P O O B O O O O O", "tags": "1001110110101101100000101001101011100010000010100111001000101100001101112212211111121222211122112122221221111212122211112211211111112121122221211111111111111111111111", "positions_angstrom": [[7.389, 10.426, 11.817], [8.244, 7.063, 5.056], [1.873, 1.411, 6.875], [3.61, 3.678, 11.872], [2.909, 4.974, 12.469], [2.358, 6.26, 10.065], [1.326, 9.439, 7.144], [7.567, 6.342, 10.836], [9.902, 2.674, 9.524], [7.905, 9.722, 8.352], [4.968, 6.704, 17.286], [9.821, 8.393, 6.334], [6.906, 7.801, 11.166], [2.776, 2.329, 12.049], [4.308, 3.884, 6.265], [0.989, 0.751, 11.007], [5.966, 3.116, 9.896], [9.495, 9.501, 8.681], [7.973, 9.884, 5.141], [5.726, 4.216, 5.541], [7.394, 2.097, 5.408], [3.8, 10.243, 7.37], [9.178, 0.985, 13.119], [7.485, 3.846, 7.458], [7.569, 6.052, 9.232], [7.238, 3.66, 5.845], [0.405, 1.994, 6.625], [0.738, 3.114, 10.354], [6.7, 5.15, 11.5], [1.698, 5.361, 7.611], [3.94, 8.887, 12.203], [2.68, 9.256, 7.992], [3.643, 3.999, 10.294], [1.381, 9.71, 10.983], [9.035, 1.567, 10.37], [7.784, 0.582, 7.471], [1.443, 4.853, 6.081], [3.001, 4.612, 5.57], [5.086, 3.401, 12.433], [8.394, 4.509, 5.066], [8.338, 4.94, 8.316], [3.43, 1.327, 7.265], [1.965, 6.646, 8.55], [0.536, 7.417, 8.607], [6.544, 9.358, 10.964], [4.382, 4.26, 7.868], [9.137, 4.084, 9.408], [0.031, 8.687, 7.737], [7.431, 8.528, 7.313], [2.205, 9.486, 9.572], [2.497, 9.547, 12.17], [4.094, 7.444, 15.244], [0.649, 3.451, 5.988], [0.347, 5.81, 5.277], [6.805, 9.799, 9.46], [4.195, 2.248, 6.177], [9.213, 5.822, 5.592], [9.158, 5.789, 7.219], [6.352, 3.584, 11.432], [9.852, 1.128, 5.744], [3.881, 7.31, 11.947], [1.244, 2.2, 11.591], [8.248, 0.815, 5.917], [3.086, 7.684, 7.932], [8.273, 8.459, 5.898], [10.147, 2.132, 8.02], [2.579, 6.35, 11.675], [4.509, 3.294, 9.16], [3.798, 1.894, 8.737], [8.29, 1.266, 11.793], [1.313, 6.91, 12.412], [4.975, 9.594, 11.214], [9.293, 1.085, 21.703], [5.369, 9.921, 22.404], [8.492, 5.257, 18.532], [4.095, 2.779, 23.602], [5.568, 6.242, 22.091], [5.679, 9.534, 20.234], [6.888, 7.43, 18.538], [3.932, 4.413, 19.493], [2.936, 7.985, 18.728], [9.614, 7.991, 21.262], [0.2, 6.197, 19.907], [2.989, 7.804, 23.348], [8.27, 9.452, 19.478], [1.201, 4.455, 21.908], [5.462, 2.709, 22.061], [7.922, 1.042, 23.24], [0.531, 6.451, 21.891], [2.15, 1.941, 16.082], [7.39, 2.782, 19.511], [7.038, 0.558, 19.57], [2.748, 4.458, 23.211], [3.55, 9.759, 23.796], [9.127, 3.889, 21.312], [7.391, 6.887, 21.075], [0.13, 2.653, 22.168], [1.448, 1.43, 18.727], [6.168, 8.19, 22.893], [7.017, 6.029, 23.589], [3.955, 4.362, 21.566], [6.483, 4.427, 21.684], [7.824, 6.961, 15.955], [8.883, 9.563, 23.202], [1.294, 8.399, 22.438], [4.846, 7.94, 19.243], [3.556, 5.226, 16.047], [9.999, 7.503, 12.756], [9.386, 3.354, 19.238], [8.144, 7.663, 22.763], [5.145, 2.692, 19.951], [9.291, 2.712, 23.721], [0.994, 6.121, 16.607], [1.618, 2.788, 23.774], [1.719, 6.213, 23.652], [1.273, 0.796, 22.233], [6.298, 8.792, 15.36], [8.671, 7.236, 19.527], [0.442, 10.286, 19.654], [4.902, 6.144, 20.008], [10.38, 9.892, 21.64], [4.022, 7.832, 21.69], [0.647, 0.443, 17.042], [1.926, 4.093, 16.74], [6.306, 0.099, 23.979], [6.908, 5.808, 17.364], [10.085, 8.024, 18.183], [5.803, 4.254, 18.387], [8.936, 1.318, 18.593], [4.171, 1.164, 17.204], [1.319, 6.939, 18.38], [4.184, 9.863, 16.071], [8.055, 4.355, 23.087], [3.083, 0.366, 18.574], [6.586, 0.98, 21.675], [5.932, 0.789, 17.989], [2.349, 5.191, 18.626], [6.816, 2.794, 23.57], [9.447, 6.088, 23.099], [3.972, 0.982, 21.726], [4.174, 6.07, 23.61], [9.583, 9.984, 17.992], [2.848, 1.178, 23.372], [3.204, 2.893, 18.15], [0.795, 4.427, 15.103], [4.573, 9.257, 13.687], [6.181, 3.263, 19.247], [0.999, 1.224, 15.928], [8.397, 8.427, 13.965], [10.257, 1.594, 13.665], [0.123, 1.162, 14.907], [10.329, 6.614, 14.554], [0.483, 5.735, 15.304], [4.164, 6.388, 16.218], [0.557, 2.52, 20.166], [4.765, 8.839, 15.136], [0.044, 8.945, 11.434], [7.874, 8.367, 15.371], [4.967, 2.524, 15.739], [6.451, 4.554, 15.701], [5.666, 3.563, 15.676], [0.371, 3.224, 17.804], [8.484, 9.393, 16.314], [7.472, 2.63, 12.064], [0.428, 2.524, 12.946], [9.003, 6.362, 11.552]]}, "run_times": ["melt and quench of 2 cells with the learned potential PET-MAD, 64 runs (166 atoms): 1,981 to 5,864 s each on 4 vCPUs (AMD EPYC, Intel Xeon).", "r²SCAN relaxation, 127 runs (166 atoms): 99 to 917 s each on 16 vCPUs (AMD EPYC, Intel Xeon).", "HSE06 single point, 4 runs (166 atoms): 399 to 1,049 s each on 16 vCPUs (AMD EPYC, Intel Xeon)."]}